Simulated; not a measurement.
{"formula": "Cr2(PO4)3", "space_group": "R-3c", "property": "plasma frequency and Fermi velocity", "method": {"name": "r²SCAN+U (U = 1 eV on Cr)", "program": "The DFT code and BoltzTraP2 26.3.1", "known_error": "In our tests on 28 metals, its plasma frequencies missed the measured ones by 13% in the median and were mostly too high, most of all in the magnets Fe and FeSn, at 1.7 and 2.6 times the measured."}, "notes": ["BoltzTraP2 interpolated the bands from 2796 irreducible k-points. The sums over the Fermi surface are at 300 K, without spin–orbit coupling. The plasma frequency is Drude's, unscreened. All electrons are taken to have one mean free path λ, which isn't calculated. Correlations that make electrons heavier are left out.", "These figures depend on the U, and this method can leave a real Mott insulator metallic.", "These are the figures of the magnetic order that is given, and can change much with that order.", "The remaining notes are on the crystal's structure and ground state.", "r²SCAN+U can choose the wrong magnetic order, or give one to a crystal that really has none."], "caution": "The crystal's structure or ground state is in some doubt; see the notes after the results.", "values": {"plasma_frequency_eV": 1.07, "rms_fermi_velocity_1e5_m_per_s": 1.23, "resistivity_times_mean_free_path_1e-16_ohm_m2": 58.6, "lowest_plasma_frequency_eV": 0.88, "highest_plasma_frequency_eV": 1.15, "resistivity_times_mean_free_path_along_best_axis_1e-16_ohm_m2": 51.2, "resistivity_times_mean_free_path_along_worst_axis_1e-16_ohm_m2": 82.7, "spin_polarisation_of_current_percent": 100}, "structure": {"cell": {"a": 8.418, "c": 20.819}, "sites": [["Cr", "12c", 0, 0, 0.1386], ["P", "18e", 0.2846, 0, 0.25], ["O", "36f", 0.0173, 0.1932, 0.1895], ["O", "36f", 0.0251, 0.1898, 0.9145]], "relaxed_in": "r²SCAN+U (U = 1 eV on Cr)", "starting_structure": "a calculated one from the Alexandria database"}, "ground_state": {"method": "r²SCAN+U", "program": "dft", "energy_above_hull_meV_per_atom": 81, "magnetic_order": "ferromagnetic"}, "notes_on_the_results": {"notes": ["The plasma frequency is 1.15 eV in the ab plane and 0.88 along c, with a root mean square of 1.07.", "The resistivity times λ is 51.2 × 10⁻¹⁶ Ω m² in the ab plane and 82.7 along c, with a harmonic mean of 58.6.", "The mean plasma frequency is 1.07 eV for the majority spin and 0.00 eV for the minority spin, which add in squares. In these sums the two spins have 0.36 and 0.00 states per eV and atom. With one relaxation time, the current's spin polarisation is 100%, in favour of the majority spin.", "The remaining notes are on the crystal's structure and ground state.", "A distortion to a lower symmetry shifts atoms by up to 0.01 Å, which is averaged out in the structure that is given.", "The crystal comes out as a metal with its U, which suits insulators: a U favours moments, and an order of charges or orbitals that would open a gap can be missed."]}, "run_times": {"this_property": ["r²SCAN+U single point with band energies, 20 runs (34 atoms, 6×6×6 k-mesh, spin-polarised): from 67 s (bands at 57 k-points) to 2.3 min (bands at 320 k-points) on 16 vCPUs (AMD EPYC), summing to 34 min.", "BoltzTraP2, band interpolation and Boltzmann transport, 5 runs (34 atoms, 15 bands): from 3 s (57 irreducible k-points) to 52 s (2,796 irreducible k-points) on 4 vCPUs (AMD EPYC), summing to 73 s.", "Together these used 9.2 vCPU-hours."]}}